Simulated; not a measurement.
{"formula": "UAm3O7", "space_group": "Cmcm", "property": "effective masses", "method": {"name": "r²SCAN+U without spin–orbit coupling or phonons, as the bare bands' conductivity masses, averaged over each edge's carriers at 300 K", "program": "The DFT code and BoltzTraP2 26.3.1"}, "notes": ["A carrier's mass is the harmonic mean over directions.", "The distance to the next band is the least at one k-point, among the states within 0.1 eV of the edge.", "A density-of-states mass is that of one band with both spins which would hold as many carriers.", "The moments are held in their order, which a real crystal may have lost at 300 K. Another order, even of nearly the same energy, can halve or double a heavy mass.", "These masses can depend strongly on the U, and with the same U two codes differed by a quarter in one of our tests. Real carriers in such a crystal may hop as small polarons, which are left out.", "In reality an actinide's 5f bands are much changed by spin–orbit coupling and by correlation, which are left out, so the figures for any edge that is made of them are only a rough guide.", "Coordinates of k are in the reciprocal axes of the conventional cell.", "The remaining notes are on the crystal's structure and ground state.", "Nearly all the compounds of Am from which the hull is built are copies of like elements' compounds, so a missing competing phase is likelier than usual.", "A partly filled 5f shell has several states in r²SCAN, and a calculation can end in one that is up to 0.1 eV per atom above the lowest, with another gap and another ranking of the magnetic orders. In our tests against measurement, r²SCAN bound trivalent americium too weakly, by about 0.8 eV for each Am atom, and tetravalent by 0.4. So it can make americium divalent where it really isn't.", "The ground state's moments on uranium and americium are the spins alone, without the orbital moments that spin–orbit coupling brings. The real moments on uranium and americium, and their order, may be quite different, or they may vanish.", "r²SCAN puts the filled 5f levels of americium too high and the empty ones too low, so the real gap may be much wider than r²SCAN's, as it was by 1.5 to 2 eV in our tests of three dioxides.", "r²SCAN+U can choose the wrong magnetic order, or give one to a crystal that really has none."], "caution": "Some of these results are doubtful; see the notes after them.", "values": {"electron_mass_mₑ": 12, "electron_masses_by_direction_mₑ": {"along c": 6.4, "along a": 18, "along b": 22}, "electron_density_of_states_mass_mₑ": 8.2, "effective_density_of_conduction_states_at_300_K_per_cm3": 5.9e+20, "conduction_bottom_at": "near k = (0.73, 0, 0)", "distance_to_the_next_conduction_band_of_its_spin_eV": 0.0, "distance_to_the_conduction_bottom_of_the_other_spin_eV": 1.15, "hole_mass_mₑ": 4.4, "hole_masses_by_direction_mₑ": {"along c": 3.1, "along a": 3.3, "along b": 16}, "hole_density_of_states_mass_mₑ": 2.7, "effective_density_of_valence_states_at_300_K_per_cm3": 1.1e+20, "valence_top_at": "Γ", "distance_to_the_next_valence_band_of_its_spin_eV": 0.07, "distance_to_the_valence_top_of_the_other_spin_eV": 2.68}, "structure": {"cell": {"a": 7.603, "b": 11.005, "c": 7.95}, "sites": [["U", "4a", 0, 0, 0], ["Am", "4b", 0, 0.5, 0], ["Am", "8g", 0.2358, 0.2371, 0.25], ["O", "4c", 0, 0.0858, 0.25], ["O", "4c", 0, 0.3642, 0.25], ["O", "4c", 0, 0.6295, 0.25], ["O", "16h", 0.2124, 0.1237, 0.5288]], "relaxed_in": "r²SCAN+U (U = 1 eV on uranium)", "starting_structure": "a guess, made by putting other elements into another crystal's structure, with its cell estimated from like compounds, by learned potentials and a fit to DFT's volumes"}, "ground_state": {"method": "r²SCAN+U", "program": "dft", "energy_above_hull_meV_per_atom": 3, "magnetic_order": "ferromagnetic"}, "notes_on_the_results": {"notes": ["HSE06 puts the conduction bottom at Γ, so the electrons' masses may differ from these.", "The gap of these bands, 0.24 eV, is well under HSE06's, 2.19, so their edges may be other states than the real ones, or have other shapes.", "The remaining notes are on the crystal's structure and ground state.", "One compound that might be among its lowest competing phases, U₉AmO₂₀ (structure by analogy, space group P-1, with 30 atoms in its primitive cell), went uncalculated, so the energy above the hull may be too low."], "on_the_method": {"known_error": "We have no test on magnets or on bands as narrow as its electrons' and holes', whose masses depend strongly on the functional and the U, and whose real carriers often hop as small polarons."}}, "run_times": {"this_property": ["r²SCAN+U single point with band energies, 8 runs (22 atoms, 128 k-points, spin-polarised): from 46 s (bands at 86 k-points) to 3.5 min (bands at 160 k-points) on 16 vCPUs, summing to 16 min.", "BoltzTraP2, band interpolation and Boltzmann transport (22 atoms, 12 bands, 274 irreducible k-points): 7 s on 4 vCPUs (Intel Xeon).", "Together these used 4.3 vCPU-hours."]}}